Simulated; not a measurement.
{"formula": "LaNiRhSnAs", "space_group": "P4/nmm", "property": "Mössbauer parameters", "of": {"nucleus": "119Sn"}, "method": {"name": "r²SCAN", "program": "dft", "known_error": "In our tests its isomer shifts missed 27 measured ones by 0.12 mm/s on average, and its splittings were typically a quarter off, and too large for tin(II)."}, "notes": ["The parameters are for atoms at rest. Velocities are for the γ ray of 23.87 keV. The splitting has the sign of eQVzz, for the excited level's tabulated quadrupole moment Q of −132 mb (Stone, IAEA, INDC(NDS)-0833, 2021).", "The isomer shift is against CaSnO₃ or SnO₂, from the density at the nucleus by a straight line that is fitted to the measured shifts of 27 sites. How well it ranks similar crystals hasn't been tested.", "Spin–orbit coupling is left out, which can move the gradients at and beside Sn. In our tests it moved some heavy elements' by next to nothing, and Bi's in Bi₂Se₃ by over half."], "structure": {"origin_choice": 2, "cell": {"a": 4.43, "c": 9.918}, "sites": [["La", "2c", 0.25, 0.25, 0.2681], ["Ni", "2c", 0.25, 0.25, 0.594], ["Rh", "2a", 0.75, 0.25, 0], ["Sn", "2c", 0.25, 0.25, 0.8566], ["As", "2b", 0.75, 0.25, 0.5]], "relaxed_in": "r²SCAN", "starting_structure": "a calculated one from the Open Quantum Materials Database"}, "values": {"sites": {"Sn": {"isomer_shift_mm_per_s": 1.7, "quadrupole_splitting_mm_per_s": 0.19, "Vzz_1e21_V_per_m2": -2.3, "asymmetry": 0, "Vzz_axis": "along c (towards a neighbouring Ni)"}}}, "ground_state": {"method": "r²SCAN", "program": "dft", "energy_above_hull_meV_per_atom": 76, "magnetic_order": "none"}, "notes_on_the_results": {"notes": ["By Löwdin's projections, Sn's valence shell holds 1.36 s and 2.88 p electrons, of which the p orbital along the axis of Vzz holds 0.99 electrons, and the two across it 0.94 each on average. These counts move charge from anions to cations, so they compare only between sites with like neighbours, and to about 0.03 electron. In our tests an imbalance of under 0.2 electron followed the gradient poorly. In a few test crystals an s electron was worth about +3.6 mm/s of shift, and a p electron −0.4."]}, "run_times": {"this_property": ["r²SCAN single point with electric field gradients (10 atoms, 2,028 k-points): 17 s on 16 vCPUs (AMD EPYC).", "r²SCAN single point with electric field gradients (10 atoms, 968 k-points): 90 s on 4 vCPUs (Intel Xeon).", "r²SCAN single point (10 atoms, 486 k-points): 55 s on 4 vCPUs (Intel Xeon).", "Together these used 14 vCPU-minutes."]}}